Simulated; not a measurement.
{"formula": "LiCuGeS3", "space_group": "P2_1/m", "property": "effective masses", "method": {"name": "r²SCAN+rVV10 without spin–orbit coupling or phonons, as the bare bands' conductivity masses, averaged over each edge's carriers at 300 K", "program": "The DFT code and BoltzTraP2 26.3.1"}, "notes": ["The layers lie in the ab plane.", "A carrier's mass is the harmonic mean over directions.", "The distance to the next band is the least at one k-point, among the states within 0.1 eV of the edge.", "Values are capped at 50 mₑ. A heavier mass is only rough, and the interpolation's noise can make it far too light.", "Coordinates of k are in the reciprocal axes of the conventional cell.", "The remaining notes are on the crystal's structure and ground state.", "r²SCAN+rVV10 puts Cu's and Ag's filled d levels too high, so such a compound's gap is typically 0.6 to 1.1 eV too narrow, and can close."], "caution": "Some of these results are doubtful; see the notes after them.", "structure": {"cell": {"a": 6.32, "b": 3.653, "c": 10.193, "beta": 95.27}, "sites": [["Li", "2e", 0.0166, 0.25, 0.231], ["Cu", "2e", 0.6556, 0.25, 0.9836], ["Ge", "2e", 0.4024, 0.25, 0.7122], ["S", "2e", 0.2412, 0.25, 0.8986], ["S", "2e", 0.7412, 0.25, 0.7703], ["S", "2e", 0.7336, 0.25, 0.4049]], "relaxed_in": "r²SCAN+rVV10", "starting_structure": "a calculated one from the Alexandria database"}, "values": {"electron_mass_mₑ": 0.39, "electron_masses_by_direction_mₑ": {"along b": 0.18, "at 22° from [101]": 0.54, "at 4° from [10−1]": 4.4}, "electron_mass_within_layers_mₑ": 0.3, "electron_density_of_states_mass_mₑ": 1.0, "effective_density_of_conduction_states_at_300_K_per_cm3": 2.6e+19, "conduction_bottom_at": "zone-boundary point k = (0.5, 0, −0.5)", "distance_to_the_next_conduction_band_eV": 0.35, "hole_mass_mₑ": 1.3, "hole_masses_by_direction_mₑ": {"along b": 0.44, "normal to the bc plane": 13, "along c": "over 50"}, "hole_mass_within_layers_mₑ": 0.86, "hole_density_of_states_mass_mₑ": 3.7, "effective_density_of_valence_states_at_300_K_per_cm3": 1.8e+20, "valence_top_at": "zone-boundary point k = (0.5, 0, −0.5)", "distance_to_the_next_valence_band_eV": 0.13}, "ground_state": {"method": "r²SCAN+rVV10", "program": "dft", "energy_above_hull_meV_per_atom": 89, "magnetic_order": "none"}, "notes_on_the_results": {"notes": ["Holes, whose edge lies at the zone-boundary point k = (0.5, 0, −0.5): 0.44 mₑ along b, 13.3 normal to the bc plane and 62 along c, with a harmonic mean of 1.28. Within the layers the mass runs from 0.44 mₑ along b to 13.3 along a, with a harmonic mean of 0.86. Their density-of-states mass, with all bands and valleys, is 3.68 mₑ. At the edge's own wavevector, the next band lies 0.42 eV lower. Among the states within 0.1 eV of the edge, that vertical distance falls to about 0.13 eV.", "The gap of these bands, 0.33 eV, is well under HSE06's with spin–orbit coupling, 1.12, so a light band's mass is probably too light."], "on_the_method": {"known_error": "These bands' gap is far from HSE06's, which our tests don't cover, and a light band's mass can then be off by a factor of two or more."}}, "run_times": {"this_property": ["r²SCAN+rVV10 single point with band energies, 6 runs (12 atoms, 100 k-points): from 7 s (bands at 72 k-points) to 22 s (bands at 320 k-points) on 16 vCPUs, summing to 84 s.", "r²SCAN+rVV10 single point with band energies (12 atoms, 100 k-points, bands at 1 k-point): 9 s on 4 vCPUs (Intel Xeon).", "BoltzTraP2, band interpolation and Boltzmann transport (12 atoms, 4 bands, 570 irreducible k-points): 24 s on 4 vCPUs (Intel Xeon).", "Together these used 25 vCPU-minutes."]}}